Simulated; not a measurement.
{"material": "amorphous SiO₂/largely crystalline HfO₂ with an oxide layer of 75% Ge and 25% Dy", "family": "dipole layers between amorphous silica and largely crystalline hafnia", "design": {"dopant": "Dy", "codopant": "Ge", "share": 75}, "added_cations_1e14_per_cm2": {"Dy": 1.81, "Ge": 5.44}, "method": "Learned potentials made this structure. NEP89 quenched the two films, and PET-MAD relaxed them, and then, with every mass set to 25 u, melted the middle of the stack at 5000 K, held it at 3200 K for 4.5 ps, cooled it to 1400 K in 9 ps and then to 100 K, and relaxed it. r²SCAN in our DFT code at 500 eV (PAW, Γ point, dipole correction) then relaxed it for up to 12 steps, towards 0.12 eV/Å. Atoms tagged 0 stayed where the potentials put them, and those tagged 2 moved as one body. The undoped stacks' and crystalline oxides' values were calculated beforehand in our DFT code, with the same PAW files. A threshold shift is the vacuum step of a blank, which is the same stack with a layer of HfO₂, less this stack's. The learned potential is poor for open 4f shells, so it melted Y in place of Dy, and only the DFT relaxation tells the two apart. There Dy is trivalent, with its 4f electrons held in the core, so their levels are left out of the gap.", "check_against_measurements": "This method missed its check: for six elements, differences between mean shifts were 0.32 V off, where 0.25 was allowed and predicting no change gives 0.44. That supports a large change's direction, and not its size. The other quantities are unchecked. Measured with Dy alone, in other stacks: about −0.25 V from a 1 nm cap, of which an unknown share reached the interface (Van Elshocht et al., Journal of Vacuum Science and Technology B 27, 209, 2009). No measured shift was compared for Ge.", "limits": "There is no silicon channel, gate metal or fixed charge, and the layer was put at the interface by hand. The potentials have no explicit long-range electrostatics. PET-MAD's energies favour large dipoles more than r²SCAN's do, so it probably exaggerates differences between layers. The slab's free faces can set its gap. The melt's height is fixed by an assumed volume for each oxide, which the added thickness mostly repeats.", "note": "This is one small glass. Its step scatters from glass to glass by 0.6 to 1.2 V, depending on the layer, so only the mean of many is a prediction. A state's shares are as our DFT code divides it among the atoms, and another division would give other shares.", "caution": "Some of these results are doubtful; see the notes after them.", "zero_of_the_shifts": "The blank only adds HfO₂ to HfO₂, which should shift nothing, yet its vacuum step lies 0.26 ± 0.05 V from that of the stack with no layer, for an unknown cause. So the zero of these shifts is unsure by about that much, and those from the blank were mostly more negative than the measured ones. This layer's mean shift is negative from the blank and positive from the stack with no layer, so the calculation doesn't show which way it moves a threshold.", "threshold_shift_of_all_cells_V": {"mean": -0.14, "standard_error": 0.072, "cells": 127, "mean_from_the_stack_with_no_layer": 0.128}, "r2SCAN": {"vacuum_step_hafnia_less_silica_eV": -1.92, "slab_gap_eV": 4.179, "highest_filled_state_shares": {"O": 0.94, "Si": 0.0, "Hf": 0.06, "Ge": 0.0, "Dy": 0.0}, "lowest_empty_state_shares": {"O": 0.39, "Si": 0.0, "Hf": 0.6, "Ge": 0.0, "Dy": 0.0}, "threshold_shift_V": 1.186, "largest_force_left_eV_per_angstrom": 0.069, "dopants": {"Dy": {"effective_coordination_number": 4.71, "oxygen_bond_angstrom": 2.223, "share_of_its_oxygens_on_Si": 0.4, "share_of_its_oxygens_on_Hf": 0.4}, "Ge": {"effective_coordination_number": 4.2, "oxygen_bond_angstrom": 1.775, "share_of_its_oxygens_on_Si": 0.35, "share_of_its_oxygens_on_Hf": 0.4}}, "Si_O_Si_bridges": 42, "oxygens_on_one_Si": 12, "O_O_bonds": 0}, "structure_from_the_learned_potentials": {"cell_angstrom": [10.5, 10.5, 29.0], "elements": "O O Si O O O O O O O Si O O O Si Si O O Si Si O O Si Si O O Si O Si Si O Si Si Si Si Si O Si Si O Si O Si O O O O O Si O O O O O O Si O O O O O O O Si O O Si O O O O O O Hf Hf Hf O O O Hf O O O O O Hf O O O Hf Hf Hf O O O Hf O O O O O Hf O O O O O O O Hf O O O O Hf O Hf O O Hf Hf O O O Hf O O O O O Hf O Hf Hf Hf Hf O Hf O O O Hf O Hf O Ge O Dy O Dy O O O O Ge O O O O Ge Ge O O Ge O O Ge", "tags": "10100010110100101111011010000011100011111111101011110000100000100001011122112221211122111112122221211212212122121111121221112222222111121112222111111111111111111111111", "positions_angstrom": [[8.426, 8.77, 9.94], [10.096, 2.97, 5.996], [1.073, 9.95, 11.253], [10.276, 7.886, 8.12], [8.275, 9.634, 7.476], [0.673, 5.413, 7.238], [8.279, 5.074, 10.216], [6.567, 9.819, 5.331], [1.244, 6.213, 9.624], [0.777, 0.97, 11.819], [7.968, 6.648, 6.345], [7.734, 7.135, 16.307], [10.433, 0.871, 7.541], [6.603, 4.826, 8.338], [6.304, 8.42, 13.08], [10.237, 1.318, 5.986], [0.437, 0.4, 16.252], [9.862, 9.313, 18.053], [9.822, 1.669, 11.787], [2.305, 5.49, 10.599], [8.426, 7.992, 5.49], [1.289, 8.594, 14.992], [6.056, 2.914, 11.058], [3.906, 7.888, 7.896], [3.647, 6.375, 10.789], [9.047, 0.356, 5.362], [1.273, 0.52, 8.372], [5.052, 3.951, 6.516], [8.095, 9.594, 5.864], [8.754, 8.41, 8.428], [5.759, 4.494, 10.839], [4.76, 7.51, 10.6], [3.356, 2.556, 9.807], [2.573, 0.771, 5.832], [4.541, 2.48, 6.967], [5.128, 10.182, 5.997], [2.411, 9.442, 11.929], [1.776, 1.331, 16.303], [8.769, 9.448, 11.364], [3.209, 6.89, 13.575], [6.714, 5.389, 9.878], [5.076, 8.365, 11.965], [2.344, 5.57, 13.448], [2.74, 4.017, 10.094], [1.574, 5.417, 12.033], [2.347, 10.496, 7.268], [9.4, 2.189, 13.247], [4.578, 6.407, 7.747], [8.731, 3.554, 9.783], [9.815, 2.938, 10.796], [6.203, 6.889, 10.163], [7.321, 2.664, 9.969], [7.896, 7.128, 7.914], [5.435, 1.147, 6.678], [3.135, 2.264, 6.171], [9.962, 4.317, 6.959], [8.756, 0.561, 11.24], [4.354, 2.448, 8.573], [2.32, 7.533, 7.657], [6.473, 6.124, 5.988], [8.878, 5.3, 6.235], [1.109, 0.936, 5.151], [4.215, 8.449, 9.39], [0.96, 6.769, 8.132], [9.624, 3.639, 8.406], [4.681, 8.892, 6.882], [5.628, 5.337, 7.139], [2.067, 1.677, 9.285], [3.78, 10.468, 5.073], [7.638, 9.048, 12.438], [3.287, 4.228, 13.519], [0.955, 9.974, 9.592], [5.731, 5.617, 21.917], [6.986, 2.115, 23.498], [8.56, 3.972, 18.829], [5.884, 2.179, 19.785], [8.454, 5.619, 22.103], [5.732, 2.115, 21.916], [5.694, 0.366, 23.873], [3.228, 3.872, 18.431], [5.692, 7.372, 23.872], [4.576, 0.397, 20.238], [7.166, 0.232, 16.818], [5.6, 9.284, 14.276], [0.439, 3.867, 23.865], [9.57, 7.367, 22.391], [3.046, 0.315, 16.331], [7.388, 8.655, 18.582], [4.816, 9.425, 18.119], [6.259, 1.945, 16.366], [8.54, 0.392, 18.432], [6.988, 9.114, 23.498], [7.53, 5.846, 18.804], [3.206, 2.118, 22.112], [5.734, 9.112, 21.915], [9.569, 3.867, 22.39], [0.44, 0.366, 23.865], [7.128, 2.624, 18.075], [8.456, 9.116, 22.104], [4.504, 3.842, 20.191], [7.689, 2.483, 15.244], [4.318, 7.37, 22.403], [4.603, 7.212, 16.177], [8.136, 7.365, 23.921], [2.881, 3.867, 23.925], [9.922, 5.407, 18.244], [5.693, 3.869, 23.873], [4.615, 1.998, 18.111], [8.133, 3.867, 23.917], [1.731, 9.116, 23.498], [9.847, 3.82, 20.321], [0.439, 7.367, 23.865], [2.244, 5.503, 18.277], [9.63, 2.128, 18.371], [5.875, 5.517, 19.846], [4.995, 5.086, 18.092], [0.638, 2.03, 19.785], [0.482, 5.611, 21.909], [8.371, 4.766, 13.79], [1.732, 5.615, 23.497], [6.988, 5.617, 23.498], [9.752, 7.437, 20.039], [7.099, 0.503, 19.802], [7.088, 3.812, 20.251], [9.569, 0.368, 22.392], [3.204, 9.12, 22.112], [2.88, 0.368, 23.927], [3.205, 5.619, 22.111], [0.479, 2.115, 21.91], [8.135, 0.366, 23.92], [4.32, 0.368, 22.404], [9.799, 0.307, 20.228], [8.872, 7.25, 18.102], [0.75, 9.015, 19.82], [5.878, 9.213, 19.8], [4.32, 3.87, 22.401], [5.102, 7.364, 20.206], [3.353, 0.253, 18.407], [1.791, 7.402, 20.151], [0.481, 9.112, 21.91], [8.452, 2.116, 22.104], [1.733, 2.117, 23.497], [2.878, 7.367, 23.926], [0.9, 5.653, 19.723], [6.405, 4.962, 15.569], [0.284, 7.054, 14.967], [4.802, 2.1, 14.985], [3.313, 8.915, 13.764], [10.29, 9.03, 11.754], [6.139, 8.709, 16.426], [1.201, 5.62, 14.638], [1.934, 2.094, 17.805], [1.908, 2.406, 15.114], [1.836, 3.668, 19.93], [0.757, 9.171, 16.692], [9.25, 7.108, 14.217], [4.549, 2.2, 10.951], [6.653, 2.65, 12.55], [6.588, 6.945, 13.65], [4.979, 5.571, 16.367], [3.473, 3.174, 14.856], [1.872, 0.376, 19.858], [0.022, 7.449, 16.709], [7.718, 6.134, 14.722], [1.926, 9.153, 18.007], [3.672, 4.285, 16.243], [7.962, 3.089, 13.656]]}, "structure_after_r2SCAN": {"cell_angstrom": [10.5, 10.5, 29.0], "elements": "O O Si O O O O O O O Si O O O Si Si O O Si Si O O Si Si O O Si O Si Si O Si Si Si Si Si O Si Si O Si O Si O O O O O Si O O O O O O Si O O O O O O O Si O O Si O O O O O O Hf Hf Hf O O O Hf O O O O O Hf O O O Hf Hf Hf O O O Hf O O O O O Hf O O O O O O O Hf O O O O Hf O Hf O O Hf Hf O O O Hf O O O O O Hf O Hf Hf Hf Hf O Hf O O O Hf O Hf O Ge O Dy O Dy O O O O Ge O O O O Ge Ge O O Ge O O Ge", "tags": "10100010110100101111011010000011100011111111101011110000100000100001011122112221211122111112122221211212212122121111121221112222222111121112222111111111111111111111111", "positions_angstrom": [[8.35, 8.726, 9.93], [10.096, 2.97, 5.996], [1.009, 9.839, 11.239], [10.276, 7.886, 8.12], [8.275, 9.634, 7.476], [0.673, 5.413, 7.238], [8.257, 4.997, 10.244], [6.567, 9.819, 5.331], [1.213, 6.205, 9.62], [0.722, 0.858, 11.802], [7.968, 6.648, 6.345], [7.555, 6.707, 16.273], [10.433, 0.871, 7.541], [6.603, 4.826, 8.338], [6.206, 8.275, 13.074], [10.237, 1.318, 5.986], [0.241, -0.05, 16.16], [9.676, 8.852, 17.97], [9.771, 1.559, 11.782], [2.261, 5.438, 10.564], [8.426, 7.992, 5.49], [1.106, 8.187, 14.921], [6.024, 2.81, 11.01], [3.906, 7.888, 7.896], [3.598, 6.32, 10.769], [9.047, 0.356, 5.362], [1.273, 0.52, 8.372], [5.052, 3.951, 6.516], [8.095, 9.594, 5.864], [8.754, 8.41, 8.428], [5.746, 4.401, 10.842], [4.72, 7.439, 10.584], [3.339, 2.524, 9.791], [2.573, 0.771, 5.832], [4.541, 2.48, 6.967], [5.128, 10.182, 5.997], [2.301, 9.27, 11.969], [1.588, 0.868, 16.164], [8.681, 9.355, 11.374], [3.121, 6.572, 13.633], [6.697, 5.321, 9.898], [4.966, 8.251, 11.985], [2.226, 5.282, 13.407], [2.726, 3.99, 10.042], [1.495, 5.293, 11.97], [2.347, 10.496, 7.268], [9.359, 2.039, 13.262], [4.578, 6.407, 7.747], [8.712, 3.49, 9.768], [9.764, 2.826, 10.787], [6.174, 6.816, 10.203], [7.292, 2.598, 9.916], [7.896, 7.128, 7.914], [5.435, 1.147, 6.678], [3.135, 2.264, 6.171], [9.962, 4.317, 6.959], [8.674, 0.468, 11.267], [4.354, 2.448, 8.573], [2.32, 7.533, 7.657], [6.473, 6.124, 5.988], [8.878, 5.3, 6.235], [1.109, 0.936, 5.151], [4.221, 8.425, 9.397], [0.96, 6.769, 8.132], [9.624, 3.639, 8.406], [4.681, 8.892, 6.882], [5.628, 5.337, 7.139], [2.045, 1.663, 9.284], [3.78, 10.468, 5.073], [7.538, 8.922, 12.44], [3.084, 3.88, 13.418], [0.965, 9.934, 9.577], [5.516, 5.137, 21.818], [6.771, 1.635, 23.399], [8.328, 3.508, 18.736], [5.658, 1.722, 19.676], [8.24, 5.139, 22.004], [5.517, 1.635, 21.817], [5.479, -0.114, 23.774], [3.014, 3.406, 18.3], [5.478, 6.892, 23.774], [4.345, -0.079, 20.141], [6.991, -0.211, 16.738], [5.469, 9.061, 14.309], [0.224, 3.387, 23.766], [9.356, 6.887, 22.292], [2.854, -0.162, 16.18], [7.215, 8.227, 18.53], [4.645, 9.005, 18.012], [6.042, 1.474, 16.262], [8.323, -0.102, 18.352], [6.773, 8.634, 23.399], [7.316, 5.403, 18.736], [2.992, 1.638, 22.013], [5.52, 8.632, 21.816], [9.354, 3.387, 22.291], [0.225, -0.114, 23.766], [6.868, 2.213, 17.955], [8.241, 8.636, 22.005], [4.279, 3.378, 20.079], [7.477, 2.097, 15.188], [4.104, 6.89, 22.304], [4.384, 6.826, 16.205], [7.921, 6.885, 23.822], [2.666, 3.387, 23.826], [9.709, 4.939, 18.161], [5.478, 3.389, 23.774], [4.397, 1.521, 17.998], [7.919, 3.387, 23.818], [1.516, 8.636, 23.399], [9.629, 3.346, 20.221], [0.224, 6.887, 23.766], [2.045, 5.045, 18.191], [9.39, 1.648, 18.288], [5.646, 5.051, 19.732], [4.799, 4.602, 17.965], [0.412, 1.558, 19.686], [0.267, 5.131, 21.81], [8.278, 4.471, 13.851], [1.518, 5.135, 23.398], [6.773, 5.137, 23.399], [9.55, 6.977, 19.963], [6.869, 0.06, 19.704], [6.87, 3.343, 20.159], [9.354, -0.112, 22.293], [2.989, 8.64, 22.013], [2.665, -0.112, 23.828], [2.99, 5.139, 22.012], [0.264, 1.635, 21.811], [7.92, -0.114, 23.821], [4.105, -0.112, 22.305], [9.583, -0.174, 20.141], [8.685, 6.786, 18.032], [0.558, 8.548, 19.731], [5.664, 8.754, 19.705], [4.106, 3.389, 22.302], [4.889, 6.898, 20.102], [3.14, -0.213, 18.297], [1.583, 6.928, 20.048], [0.266, 8.632, 21.811], [8.237, 1.636, 22.005], [1.518, 1.636, 23.398], [2.664, 6.887, 23.827], [0.694, 5.17, 19.623], [6.141, 4.66, 15.368], [0.09, 6.663, 14.869], [4.599, 1.722, 14.874], [3.163, 8.635, 13.789], [10.208, 8.933, 11.721], [5.97, 8.271, 16.359], [1.034, 5.251, 14.547], [1.741, 1.616, 17.67], [1.724, 1.952, 14.982], [1.621, 3.18, 19.806], [0.553, 8.724, 16.607], [9.052, 6.845, 14.16], [4.504, 2.126, 10.93], [6.596, 2.457, 12.49], [6.454, 6.778, 13.618], [4.736, 5.169, 16.254], [3.258, 2.78, 14.722], [1.66, -0.078, 19.766], [-0.16, 6.994, 16.631], [7.522, 5.837, 14.648], [1.736, 8.709, 17.913], [3.426, 3.878, 16.125], [7.849, 2.807, 13.664]]}, "notes_on_the_results": {"known_limit": "Where our DFT code holds a lanthanide's 4f shell in the core, it uses pslibrary's PAW files with an added f projector. That projector was set by agreement with VASP, so a repeat in VASP isn't wholly independent. "}, "run_times": ["melt and quench of 2 cells with the learned potential PET-MAD, 64 runs (167 atoms): 2,056 to 4,812 s each on 4 vCPUs (AMD EPYC, Intel Xeon).", "r²SCAN relaxation in our DFT code, 127 runs (167 atoms): 103 to 2,742 s each on 16 vCPUs (AMD EPYC, Intel Xeon).", "HSE06 single point in our DFT code, 4 runs (167 atoms): 572 to 2,752 s each on 16 vCPUs (AMD EPYC, Intel Xeon)."]}